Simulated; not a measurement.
{"formula": "TaNb2W3", "space_group": "P4/mmm", "property": "relaxed structure and formation energy", "method": {"name": "r²SCAN", "program": "dft", "known_error": "On alloys and other crystals with few anions or none in our tests, it missed measured formation enthalpies by 0.05 eV per atom and volumes by 1.5% on average. Its competing phases and elements may have used any of our builds. Put on one zero, their energies agreed within 0.13 meV per atom in nine of ten, but about one magnetic run in fifty ended in another state."}, "notes": ["A learned potential took the relaxation's first steps, and DFT finished it. No distortion of lower symmetry was looked for, except any that an order of spins or orbitals brings, so the crystal may be unstable against one.", "The values with spin–orbit coupling rest on a further run, with no atom moved. All the others leave it out.", "The hull is built from a list of measured and predicted phases of these elements, in the same method. Most of those were relaxed by a learned potential and then loosely by DFT, which in a few left the potential's cell as it was.", "In our tests the cohesive energies of 22 transition metals missed by 0.4 eV per atom on average, and a compound carries its elements' errors in proportion.", "The states at the Fermi level are averaged over about 0.1 eV.", "A label such as W1 counts that element's sites, in the structure's order.", "The formation energy is relative to bcc Ta, bcc Nb and bcc W.", "Our list of phases has no other structure of this formula, so none was compared."], "structure": {"cell": {"a": 3.227, "c": 9.683}, "sites": [["Ta", "1a", 0, 0, 0], ["Nb", "2g", 0, 0, 0.3331], ["W", "1d", 0.5, 0.5, 0.5], ["W", "2h", 0.5, 0.5, 0.1669]], "relaxed_in": "r²SCAN", "before_relaxation": {"source": "a calculated one from the Alexandria database", "space_group": "P4/mmm", "cell": {"a": 3.245, "c": 9.707}, "sites": [["Ta", "1a", 0, 0, 0], ["Nb", "2g", 0, 0, 0.3332], ["W", "1d", 0.5, 0.5, 0.5], ["W", "2h", 0.5, 0.5, 0.1667]]}}, "values": {"formation_energy_eV_per_atom": -0.056, "energy_above_hull_meV_per_atom": 23, "cohesive_energy_eV_per_atom": 7.51, "band_gap_eV": 0.0, "states_at_fermi_level_per_eV_per_atom": 0.66, "unenhanced_sommerfeld_coefficient_mJ_per_K2_per_mol_of_atoms": 1.55, "density_g_per_cm3": 15.12, "volume_Å3_per_atom": 16.81, "magnetic_order": "none", "formation_energy_with_spin_orbit_eV_per_atom": -0.053, "band_gap_with_spin_orbit_eV": 0.0, "states_at_fermi_level_with_spin_orbit_per_eV_per_atom": 0.67, "dimensions_of_bonding": 3, "is_polar": false, "nearest_neighbours_Å": {"Nb–W": 2.79, "Ta–W": 2.8}, "neighbours": {"Ta": "8 W at 2.80 Å, 2 Nb at 3.23 Å and 4 Ta at 3.23 Å", "Nb": "8 W (4 at 2.79 and 4 at 2.80 Å), 1 Ta at 3.23 Å and 5 Nb at 3.23 Å", "W1": "8 Nb at 2.80 Å and 6 W at 3.23 Å", "W2": "4 Nb at 2.79 Å, 4 Ta at 2.80 Å and 6 W at 3.23 Å"}, "lowest_mixture_of_other_formulas": [{"formula": "TaW2", "space_group": "I4/mmm", "share_of_atoms": 0.5, "formation_energy_eV_per_atom": -0.119, "structure_is_from": "OQMD"}, {"formula": "NbW", "space_group": "Fd-3m", "share_of_atoms": 0.333, "formation_energy_eV_per_atom": -0.058, "structure_is_from": "OQMD"}, {"formula": "Nb", "share_of_atoms": 0.167}], "energy_above_that_mixture_meV_per_atom": 23}, "notes_on_the_results": {"notes": ["The relaxed crystal is itself among the listed phases, one from Alexandria.", "No lower state came from starting with parallel or opposed spins."]}, "run_times": {"relaxation_and_ground_state": ["The learned potential PET-MAD, first guess at the structure, which DFT may not use (6 atoms): 16 s on 4 vCPUs (AMD EPYC).", "r²SCAN single point, 14 runs: from 8 s (6 atoms, 324 k-points, light settings) to 29 s (12 atoms, 162 k-points, spin-polarised, light settings) on 4 vCPUs (AMD EPYC), summing to 3.3 min.", "r²SCAN relaxation (6 atoms, 384 k-points, 6 steps): 15 s on 4 vCPUs (AMD EPYC).", "r²SCAN relaxation (6 atoms, 864 k-points, 4 steps): 9 s on 16 vCPUs (AMD EPYC).", "r²SCAN single point with band energies (6 atoms, 432 k-points, bands at 211 k-points): 15 s on 4 vCPUs (AMD EPYC).", "r²SCAN single point with density of states (6 atoms, 243 k-points, 1,944-point k-mesh for the density of states): 11 s on 4 vCPUs (AMD EPYC).", "r²SCAN+SOC single point with density of states (6 atoms, 243 k-points, 1,944-point k-mesh for the density of states): 14 s on 16 vCPUs (AMD EPYC).", "Together these used 23 vCPU-minutes."]}}